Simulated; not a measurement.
{"formula": "AgCuP2S6", "space_group": "C2/c", "property": "band gap", "method": {"name": "HSE06, without phonons or spin–orbit coupling, but for the values that name the coupling", "program": "dft", "known_error": "In our tests on 80 compounds of Cu or Ag, HSE06 missed the measured gap by 0.35 eV on average, and was usually too narrow."}, "notes": ["HSE06's band edges were sought on its k-mesh, at points where the ground state's bands lie at or near their edges, and where its own levels pointed to a narrower gap. So a place that symmetry doesn't fix is usually taken from those bands, and is only rough.", "Coordinates of k are in the reciprocal axes of the conventional cell."], "values": {"band_gap_eV": 2.66, "gap_type": "indirect, but nearly direct", "valence_top_at": "near k = (0.57, 0.05, −0.37)", "conduction_bottom_at": "near k = (0.16, 0, −0.22)", "least_direct_gap_eV": 2.67, "least_direct_gap_at": "near k = (0.6, 0.02, −0.34)", "band_gap_with_spin_orbit_eV": 2.65}, "structure": {"cell": {"a": 12.747, "b": 12.414, "c": 5.905, "beta": 115.13}, "sites": [["Ag", "4e", 0, 0.2216, 0.25], ["Cu", "4e", 0, 0.7763, 0.25], ["P", "8f", 0.2232, 0.4172, 0.2381], ["S", "8f", 0.1054, 0.0808, 0.6302], ["S", "8f", 0.1512, 0.2711, 0.1089], ["S", "8f", 0.149, 0.4473, 0.5004]], "relaxed_in": "r²SCAN", "starting_structure": "a calculated one from the Alexandria database"}, "ground_state": {"method": "r²SCAN", "program": "dft", "energy_above_hull_meV_per_atom": 88, "band_gap_eV": 1.88, "magnetic_order": "none"}, "notes_on_the_results": {"notes": ["At their nearest, the two edges' k-points lie 0.22 Å⁻¹ apart.", "The gap with spin–orbit coupling is HSE06's, less the 0.01 eV that the coupling takes from the gap in r²SCAN on this structure."]}, "run_times": {"this_property": ["HSE06 single point with band energies (20 atoms, 24 k-points, bands at 4 k-points): 33 s on 16 vCPUs (AMD EPYC).", "r²SCAN+SOC single point with band energies (20 atoms, 24 k-points, with a search for the band edges over many further k-points): 22 s on 16 vCPUs (AMD EPYC).", "Together these used 15 vCPU-minutes.", "Of these, the runs added for a study of the band edges with spin–orbit coupling (methods run: r²SCAN+SOC) used 5.9 vCPU-minutes.", "A calculation may also rest on runs that weren't added for it."]}}